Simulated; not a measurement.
{"formula": "KGa(SO4)2", "space_group": "C2/m", "property": "phonon spectrum", "method": {"name": "harmonic phonons by finite displacements in r²SCAN", "program": "The DFT code for the forces and phonopy 4.13 for the interpolation, with our own scripts for the force constants and sums", "known_error": "In our tests of r²SCAN on insulators without moments, the highest optical frequency at Γ, without any longitudinal shift, was typically 1.3% from the measured one (91 crystals) and the entropy at 298 K 1.2% (62), with nine in ten within about 6 and 4%, but one soft polar mode was 30% too low."}, "notes": ["The force constants are from frozen waves at 6 distinct wavevectors, on a superlattice that is at least 9 Å across.", "The LO–TO splitting is from Born charges and ε∞ found by perturbation theory with r²SCAN.", "The optical frequencies at Γ are without the shift of the longitudinal modes.", "The sums over the modes are given whether or not the crystal survives to each temperature, and leave out anharmonicity and thermal expansion.", "An instability between the calculated wavevectors could be missed, as could a weak one to a uniform strain.", "The Debye temperature is that of a Debye spectrum with the same mean frequency, and can lie far from the usual one, which rests on the sound waves.", "The dispersion's lines are in the reciprocal axes of the conventional cell, and run from Γ up to the wave that doubles the primitive cell. A point with * is interpolated, which is least sure for the lowest branches, and can make a real mode imaginary. At ζ = 0 the longitudinal modes have their shift for that direction. On a superlattice under 10 Å across, a low mode with * can be off by half or more, as one was in our test of HfVGe.", "Wavevectors q are in the reciprocal axes of the conventional cell.", "The remaining notes are on the crystal's structure and ground state.", "The gap in r²SCAN is typically 20 to 30% too narrow, by our tests."], "caution": "Some of these results are doubtful; see the notes after them.", "structure": {"cell": {"a": 8.009, "b": 5.112, "c": 7.853, "beta": 95.68}, "sites": [["K", "2a", 0, 0, 0], ["Ga", "2c", 0, 0, 0.5], ["S", "4i", 0.3736, 0, 0.6976], ["O", "4i", 0.2406, 0, 0.5533], ["O", "4i", 0.3136, 0, 0.8652], ["O", "8j", 0.0189, 0.264, 0.3199]], "relaxed_in": "r²SCAN", "starting_structure": "a calculated one, made by putting other elements into a structure from the Materials Project or the Crystallography Open Database and relaxing it with the learned potential PET-OMat"}, "values": {"has_imaginary_modes": null, "highest_frequency_cm-1": 1300, "optical_frequencies_at_gamma_cm-1": [67, 84, 88, 119, 147, 156, 166, 168, 184, 195, 251, 260, 265, 325, 354, 442, 446, 487, 493, 584, 592, 602, 607, 678, 681, 997, 1017, 1026, 1038, 1077, 1101, 1225, 1294], "highest_longitudinal_frequency_at_gamma_cm-1": 1299, "frequencies_at_zone_boundary_cm-1": {"q = (1, 0, 1/2)": [23, 93, 99, 104, 108, 109, 144, 147, 160, 161, 197, 224, 237, 241, 260, 282, 288, 345, 435, 457, 462, 513, 583, 596, 600, 610, 671, 688, 1006, 1018, 1025, 1046, 1136, 1194, 1245, 1256], "q = (0, 0, 1/2)": [36, 40, 44, 64, 74, 95, 117, 139, 158, 166, 182, 189, 194, 255, 260, 267, 325, 373, 444, 445, 487, 493, 587, 592, 603, 607, 678, 697, 997, 1020, 1025, 1038, 1077, 1105, 1294, 1299], "q = (1/2, 1/2, 0)": [50, 79, 96, 111, 123, 132, 136, 151, 180, 188, 211, 232, 239, 250, 262, 283, 284, 351, 430, 436, 489, 501, 578, 595, 612, 617, 672, 682, 999, 1012, 1048, 1062, 1102, 1202, 1243, 1253], "q = (1/2, 1/2, 1/2)": [59, 81, 103, 105, 131, 136, 140, 148, 176, 185, 199, 230, 239, 251, 263, 284, 284, 350, 431, 435, 490, 500, 577, 595, 609, 620, 674, 681, 1000, 1010, 1047, 1067, 1103, 1190, 1248, 1254], "q = (1, 0, 0)": [60, 72, 75, 103, 114, 122, 133, 154, 157, 166, 197, 223, 236, 242, 262, 283, 288, 345, 438, 451, 462, 513, 584, 596, 599, 611, 675, 685, 1006, 1017, 1026, 1046, 1138, 1202, 1242, 1253]}, "dispersion_cm-1": {"(ζ, 0, 0)": {"ζ = 0": [0, 0, 0, 66, 88, 90, 119, 150, 156, 166, 168, 189, 195, 260, 265, 301, 325, 367, 444, 446, 487, 493, 592, 596, 602, 607, 678, 683, 997, 1026, 1026, 1038, 1077, 1206, 1229, 1294], "ζ = 1/2*": [37, 58, 69, 79, 93, 102, 133, 143, 157, 174, 186, 206, 208, 247, 277, 280, 314, 346, 441, 451, 471, 507, 585, 597, 600, 611, 677, 687, 1001, 1022, 1029, 1042, 1105, 1204, 1234, 1276], "ζ = 1": [60, 72, 75, 103, 114, 122, 133, 154, 157, 166, 197, 223, 236, 242, 262, 283, 288, 345, 438, 451, 462, 513, 584, 596, 599, 611, 675, 685, 1006, 1017, 1026, 1046, 1138, 1202, 1242, 1253]}, "(0, ζ, 0)": {"ζ = 0": [0, 0, 0, 66, 84, 94, 119, 147, 156, 166, 168, 184, 229, 251, 260, 325, 329, 354, 442, 446, 492, 493, 584, 592, 602, 611, 678, 681, 997, 1017, 1026, 1077, 1101, 1173, 1225, 1294], "ζ = 1/2*": [52, 90, 93, 118, 128, 138, 155, 168, 171, 173, 194, 227, 229, 250, 271, 281, 316, 326, 433, 435, 486, 501, 575, 593, 610, 617, 675, 678, 1006, 1009, 1063, 1065, 1100, 1190, 1236, 1258], "ζ = 1": [60, 72, 75, 103, 114, 122, 133, 154, 157, 166, 197, 223, 236, 242, 262, 283, 288, 345, 438, 451, 462, 513, 584, 596, 599, 611, 675, 685, 1006, 1017, 1026, 1046, 1138, 1202, 1242, 1253]}, "(0, 0, ζ)": {"ζ = 0": [0, 0, 0, 66, 84, 88, 119, 156, 166, 168, 172, 189, 195, 255, 260, 265, 325, 373, 443, 446, 487, 493, 587, 592, 602, 607, 678, 697, 997, 1020, 1026, 1038, 1077, 1106, 1294, 1299], "ζ = 1/4*": [24, 25, 43, 55, 80, 93, 118, 149, 161, 167, 178, 189, 195, 255, 260, 266, 325, 373, 443, 446, 487, 493, 587, 592, 603, 607, 678, 697, 997, 1020, 1026, 1038, 1077, 1106, 1294, 1299], "ζ = 1/2": [36, 40, 44, 64, 74, 95, 117, 139, 158, 166, 182, 189, 194, 255, 260, 267, 325, 373, 444, 445, 487, 493, 587, 592, 603, 607, 678, 697, 997, 1020, 1025, 1038, 1077, 1105, 1294, 1299]}}, "density_of_states": {"bin_width_cm-1": 100, "percent_of_modes": [10, 20, 15, 4, 9, 8, 11, 0, 0, 0, 12, 4, 6]}, "mean_frequency_cm-1": 494, "mean_frequency_by_element_cm-1": {"K": 111, "Ga": 227, "S": 697, "O": 524}, "debye_temperature_of_the_mean_frequency_K": 948, "widest_gap_cm-1": 299, "branch_groups": [{"branches": 18, "range_cm-1": [0, 379], "kinetic_energy_percent": {"O": 57, "K": 17, "Ga": 16, "S": 11}}, {"branches": 4, "range_cm-1": [430, 513], "kinetic_energy_percent": {"O": 97}}, {"branches": 4, "range_cm-1": [574, 620], "kinetic_energy_percent": {"O": 74, "S": 25}}, {"branches": 2, "range_cm-1": [670, 698], "kinetic_energy_percent": {"O": 75, "S": 23}}, {"branches": 6, "range_cm-1": [997, 1208], "kinetic_energy_percent": {"O": 72, "S": 28}}, {"branches": 2, "range_cm-1": [1225, 1300], "kinetic_energy_percent": {"O": 56, "S": 44}}], "zero_point_energy_meV_per_atom": 91.9, "vibrational_free_energy_meV_per_atom": {"50 K": 92, "100 K": 90, "200 K": 80, "298 K": 65, "600 K": -15, "1000 K": -171}, "vibrational_entropy_J_per_K_mol_atoms": {"50 K": 1.7, "100 K": 5.4, "200 K": 12.5, "298 K": 18.3, "600 K": 31.6, "1000 K": 43.1}, "isochoric_heat_capacity_J_per_K_mol_atoms": {"50 K": 3.3, "100 K": 7.6, "200 K": 12.9, "298 K": 16.3, "600 K": 21.4, "1000 K": 23.4}, "isochoric_specific_heat_at_298_K_J_per_g_K": 0.648, "mean_on_site_force_constant_N_per_m": {"K": 33, "Ga": 276, "S": 1259, "O": 381}, "rms_displacement_along_one_axis_at_298_K_Å": null, "rms_displacement_along_one_axis_at_0_K_Å": null, "rms_displacement_by_axis_at_298_K_Å": null}, "ground_state": {"method": "r²SCAN", "program": "dft", "energy_above_hull_meV_per_atom": 0, "magnetic_order": "none"}, "notes_on_the_results": {"notes": ["The zone's boundary is listed only where a wave doubles the cell. The softest mode there has 68% of its kinetic energy on O and 29% on K. O moves furthest.", "A mode at Γ or on the zone's boundary is too soft, beside the calculation's noise, to be sure of its frequency or that it's real, so the displacements are unsettled and may be far off, and the sums at 50 to 200 K are less sure than the rest."]}, "run_times": {"this_property": ["r²SCAN single point, 101 runs: from 15 s (12 atoms, 72 k-points) to 54 s (24 atoms, 36 k-points) on 4 vCPUs (Intel Xeon), summing to 58 min.", "r²SCAN DFPT permittivity and Born charges with their ground state (12 atoms, 64 k-points, further k-points of its own for the field's response): 16 s on 16 vCPUs (Intel Xeon).", "phonopy, phonon spectrum and thermal properties from given force constants (12 atoms): 4 s on 4 vCPUs (AMD EPYC).", "phonopy, phonon density of states from given force constants (12 atoms): 3 s on 4 vCPUs (AMD EPYC).", "phonopy, phonon dispersion from given force constants (12 atoms): 2 s on 4 vCPUs (AMD EPYC).", "Together these used 4.0 vCPU-hours."]}}